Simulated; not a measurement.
{"material": "Pnma PtSi(011) on Pm-3m Ba₃SnO(100)", "family": "joints between two conductors", "design": {"substrate": "Ba3SnO", "film": "PtSi", "fit": 1}, "method": "One abrupt interface between two stoichiometric slabs in vacuum, at 0 K, with the film strained to the substrate. Indices are on the axes of each space group's standard setting. Each crystal was relaxed beforehand in r²SCAN+rVV10 in VASP. The learned potential PET-MAD ranked its faces and endings, and with D3 chose the arrangement, and but for magnetic metals and some other magnets set the film's thinning and inner displacements and each slab's far face, which DFT holds as they are. r²SCAN+rVV10 in our DFT code (PAW, 480 eV, dipole correction) relaxed up to 6 Å on each side of the interface, and the same atoms of each slab alone, for up to three pairs of endings. The values are those of the pair with the highest work of separation less the cost of its two cuts, which is the potential's less what the bare slabs gain in DFT.", "check_against_measurements": {"summary": "The works were compared with published values for 30 pairs. The 6 pairs of solid elements, whose values rest on estimated surface energies, were 0.27 J/m² off (root mean square), but the 24 of a metal on a carbide, nitride or boride, mostly measured as liquid drops and then raised by 28% (the median by which the solid metals' calculated surface energies exceed their liquids' measured surface tensions), were 1.3 J/m² too high on average, and their differences hardly beat predicting none (1.15 against 1.26 J/m²). The work functions of 41 faces, nearly all of elements, were 0.31 eV off, and 0.11 eV too low on average. Works between other compounds, and the distance, are unchecked. About a fifth of the library was added after this comparison: most of its magnets, ordered alloys and semimetals, every crystal of over 24 atoms, and those with Pr, Nd or a noble gas.", "properties": {"work of separation": {"bar": "missed, with an error in a change of 1.18 J/m², against a bar of 0.45 and 1.44 for predicting no change", "least_change_taken_as_resolved": "1.45 J/m²"}, "contact potential": {"bar": "missed, with an error in a change of 0.41 eV, against a bar of 0.30 and 0.82 for predicting no change", "least_change_taken_as_resolved": "0.45 eV"}}}, "warnings": ["Nothing tests how far the two crystals would react in time, or whether this interface could be grown. Other faces, endings or oxygen contents can give very different values."], "caution": "Some of these results are doubtful; see the notes after them.", "substrate": {"formula": "Ba3SnO", "space_group": "Pm-3m", "lattice_lengths_A": [5.438, 5.438, 5.438], "face": "(100)", "cells_in_the_ending": 1, "outer_planes_before_relaxing": "Ba₂O, BaSn at 2.7 Å", "on_the_relaxed_bare_face": "each element's outermost atom lies at a depth of 0.0 Å for Ba, 0.2 Å for O and 2.6 Å for Sn", "bare_work_function_eV": 2.63}, "film": {"formula": "PtSi", "space_group": "Pnma", "lattice_lengths_A": [5.611, 3.606, 5.932], "face": "(011)", "cells_in_the_ending": 1, "outer_planes_before_relaxing": "Si₂, Pt₂ at 0.9 Å, Pt₂ at 1.2 Å, Si₂ at 2.1 Å", "on_the_relaxed_bare_face": "each element's outermost atom lies at a depth of 0.0 Å for Si and 1.0 Å for Pt", "note": "The lattice lengths are the unstrained crystal's, and the bare levels the strained film's.", "bare_work_function_eV": 5.06}, "fit": "3 cells of PtSi(011) on 4 of Ba₃SnO(100), with [100] along [010], in 118.3 Å² and 156 atoms; the film is strained by +4.4% and −3.1% in the plane and −0.3% along its normal", "values": {"work_of_separation_J_per_m2": 1.88, "shortest_distance_across_A": 3.13, "contact_potential_eV": 2.43}, "standard_errors": {}, "definitions": {"work_of_separation_J_per_m2": "The energy to part the interface into two relaxed slabs, with the film still strained.", "shortest_distance_across_A": "The shortest distance between an atom of the substrate and one of the film.", "contact_potential_eV": "The film's work function less the substrate's, on the bare faces that join."}, "search": ["the learned potential PET-MAD, with D3's dispersion, relaxed 32 placings of 2 pairs of endings, and has a work of separation of 1.78 J/m² for this one", "Ba₃SnO ends, before relaxing and in one cell of its face, in Ba₂O, BaSn at 2.7 Å", "PtSi ends, before relaxing and in one cell of its face, in Si₂, Pt₂ at 0.9 Å, Pt₂ at 1.2 Å, Si₂ at 2.1 Å"], "other_endings": ["in the same DFT with Ba₃SnO ending in BaSn, Ba₂O at 2.7 Å, which ranks 0.13 J/m² behind: contact potential +2.06 eV and work of separation 1.75 J/m², with a bare work function of 3.00 eV for Ba₃SnO and Si–Sn nearest across (its joined cell's furthest atom, of Sn, moved 0.51 Å)"], "bonding": "shortest distance across 3.13 Å (Si–Ba, the film's atom first); contacts within 1.17 times their covalent radii and 0.7 Å of both atoms' shortest: Si–Ba 11.8 per nm² at 3.13–3.69 Å, Pt–Ba 6.8 per nm² at 3.53–3.82 Å", "structure": {"cell_A": [[5.438, 0.0, 0.0], [0.0, 21.751, 0.0], [0.0, 0.0, 40.96]], "symbols": "Ba Sn Ba Ba O Ba Sn Ba Ba O Ba Sn Ba Ba O Ba Sn Ba Ba O Ba Sn Ba Ba O Ba Sn Ba Ba O Ba Sn Ba Ba O Ba Sn Ba Ba O Ba Sn Ba Ba O Ba Sn Ba Ba O Ba Sn Ba Ba O Ba Sn Ba Ba O Si Si Pt Pt Pt Pt Si Si Si Si Pt Pt Pt Pt Si Si Si Si Pt Pt Pt Pt Si Si Si Si Pt Pt Pt Pt Si Si Si Si Pt Pt Pt Pt Si Si Si Si Pt Pt Pt Pt Si Si Si Si Pt Pt Pt Pt Si Si Si Si Pt Pt Pt Pt Si Si Si Si Pt Pt Pt Pt Si Si Si Si Pt Pt Pt Pt Si Si Si Si Pt Pt Pt Pt Si Si Si Si Pt Pt Pt Pt Si Si", "substrate_atoms": 60, "positions_from_the_learned_potential_A": [[2.71, 2.72, 6.76], [5.43, 0.01, 7.23], [5.44, 2.73, 9.65], [2.71, 0.01, 9.65], [2.7, 2.73, 9.5], [2.72, 2.72, 12.36], [0.0, 0.0, 12.36], [0.0, 2.72, 15.08], [2.72, 0.0, 15.08], [2.72, 2.72, 15.08], [2.72, 2.78, 17.86], [5.42, 21.74, 17.75], [5.42, 2.48, 20.41], [2.58, 21.69, 21.05], [2.82, 2.77, 20.33], [2.71, 8.16, 6.76], [5.43, 5.45, 7.23], [5.44, 8.17, 9.65], [2.71, 5.44, 9.65], [2.7, 8.16, 9.5], [2.72, 8.16, 12.36], [0.0, 5.44, 12.36], [0.0, 8.16, 15.08], [2.72, 5.44, 15.08], [2.72, 8.16, 15.08], [2.81, 8.07, 17.87], [0.06, 5.41, 17.84], [0.15, 8.27, 20.38], [2.84, 5.22, 21.14], [2.73, 8.39, 20.28], [2.71, 13.6, 6.76], [5.43, 10.89, 7.23], [5.44, 13.6, 9.65], [2.71, 10.88, 9.65], [2.7, 13.6, 9.5], [2.72, 13.59, 12.36], [0.0, 10.88, 12.36], [0.0, 13.59, 15.08], [2.72, 10.88, 15.08], [2.72, 13.59, 15.08], [2.75, 13.64, 17.85], [0.04, 10.87, 17.73], [0.04, 13.35, 20.4], [2.88, 10.82, 21.06], [2.66, 13.61, 20.33], [2.71, 19.04, 6.76], [5.43, 16.32, 7.23], [5.44, 19.04, 9.65], [2.71, 16.32, 9.65], [2.7, 19.04, 9.5], [2.72, 19.03, 12.36], [0.0, 16.31, 12.36], [0.0, 19.03, 15.08], [2.72, 16.31, 15.08], [2.72, 19.03, 15.08], [2.64, 18.94, 17.87], [5.4, 16.28, 17.85], [5.31, 19.15, 20.39], [2.62, 16.08, 21.15], [2.74, 19.28, 20.28], [3.13, 20.19, 34.2], [2.34, 16.57, 34.2], [1.37, 21.7, 33.38], [4.09, 18.07, 33.38], [1.41, 18.64, 33.21], [4.06, 0.52, 33.2], [5.11, 20.17, 32.45], [0.36, 16.54, 32.46], [3.07, 18.36, 31.26], [2.4, 0.23, 31.26], [1.37, 19.88, 30.38], [4.1, 16.24, 30.37], [1.36, 16.83, 30.19], [4.1, 20.45, 30.18], [5.07, 18.32, 29.31], [0.39, 0.2, 29.32], [3.08, 16.47, 28.18], [2.4, 20.12, 28.18], [1.38, 18.01, 27.36], [4.09, 21.63, 27.26], [1.38, 0.42, 27.14], [4.09, 18.55, 27.12], [5.13, 16.43, 26.31], [0.33, 20.07, 26.25], [3.15, 0.19, 24.95], [2.38, 18.34, 25.07], [1.34, 1.67, 24.24], [4.15, 19.83, 24.25], [1.4, 20.42, 24.14], [4.1, 16.86, 24.21], [5.15, 0.14, 23.11], [0.48, 18.21, 23.32], [3.13, 12.94, 34.2], [2.34, 9.32, 34.2], [1.37, 14.45, 33.38], [4.09, 10.82, 33.38], [1.41, 11.39, 33.21], [4.06, 15.02, 33.2], [5.11, 12.92, 32.45], [0.36, 9.29, 32.46], [3.07, 11.11, 31.26], [2.4, 14.74, 31.26], [1.37, 12.63, 30.38], [4.1, 8.99, 30.37], [1.36, 9.58, 30.19], [4.1, 13.2, 30.18], [5.07, 11.07, 29.31], [0.39, 14.7, 29.32], [3.07, 9.25, 28.18], [2.38, 12.85, 28.17], [1.38, 10.76, 27.27], [4.09, 14.34, 27.3], [1.39, 14.91, 27.15], [4.09, 11.3, 27.13], [5.13, 9.2, 26.24], [0.33, 12.82, 26.21], [3.15, 14.66, 25.01], [2.33, 11.07, 24.96], [1.37, 16.15, 24.44], [4.13, 12.54, 24.24], [1.38, 13.18, 24.1], [4.07, 9.54, 24.14], [5.1, 14.75, 23.26], [0.32, 11.02, 23.12], [3.13, 5.69, 34.2], [2.34, 2.07, 34.2], [1.37, 7.2, 33.38], [4.09, 3.57, 33.38], [1.41, 4.14, 33.21], [4.06, 7.77, 33.2], [5.11, 5.67, 32.45], [0.36, 2.04, 32.46], [3.07, 3.86, 31.26], [2.4, 7.48, 31.26], [1.37, 5.38, 30.38], [4.1, 1.74, 30.37], [1.36, 2.33, 30.19], [4.1, 5.95, 30.18], [5.07, 3.82, 29.31], [0.39, 7.45, 29.32], [3.09, 1.97, 28.17], [2.38, 5.59, 28.19], [1.37, 3.47, 27.31], [4.08, 7.13, 27.36], [1.37, 7.68, 27.13], [4.08, 4.03, 27.14], [5.14, 1.94, 26.2], [0.34, 5.56, 26.31], [3.09, 7.46, 25.07], [2.32, 3.78, 25.02], [1.32, 8.95, 24.26], [4.1, 5.28, 24.43], [1.37, 5.98, 24.22], [4.09, 2.3, 24.09], [4.99, 7.34, 23.32], [0.37, 3.87, 23.26]], "relaxed_positions_A": [[2.71, 2.72, 6.76], [5.43, 0.01, 7.23], [5.44, 2.73, 9.65], [2.71, 0.01, 9.65], [2.7, 2.73, 9.5], [2.72, 2.72, 12.36], [0.0, 0.0, 12.36], [0.0, 2.72, 15.08], [2.72, 0.0, 15.08], [2.72, 2.72, 15.08], [2.71, 2.76, 17.86], [5.44, 21.76, 17.68], [5.42, 2.47, 20.43], [2.58, 21.73, 21.08], [2.78, 2.74, 20.31], [2.71, 8.16, 6.76], [5.43, 5.45, 7.23], [5.44, 8.17, 9.65], [2.71, 5.44, 9.65], [2.7, 8.16, 9.5], [2.72, 8.16, 12.36], [0.0, 5.44, 12.36], [0.0, 8.16, 15.08], [2.72, 5.44, 15.08], [2.72, 8.16, 15.08], [2.78, 8.12, 17.87], [0.02, 5.43, 17.81], [0.13, 8.32, 20.4], [2.85, 5.24, 21.13], [2.74, 8.41, 20.27], [2.71, 13.6, 6.76], [5.43, 10.89, 7.23], [5.44, 13.6, 9.65], [2.71, 10.88, 9.65], [2.7, 13.6, 9.5], [2.72, 13.59, 12.36], [0.0, 10.88, 12.36], [0.0, 13.59, 15.08], [2.72, 10.88, 15.08], [2.72, 13.59, 15.08], [2.73, 13.63, 17.86], [0.01, 10.88, 17.67], [0.03, 13.33, 20.43], [2.88, 10.84, 21.08], [2.68, 13.6, 20.32], [2.71, 19.04, 6.76], [5.43, 16.32, 7.23], [5.44, 19.04, 9.65], [2.71, 16.32, 9.65], [2.7, 19.04, 9.5], [2.72, 19.03, 12.36], [0.0, 16.31, 12.36], [0.0, 19.03, 15.08], [2.72, 16.31, 15.08], [2.72, 19.03, 15.08], [2.67, 18.99, 17.87], [5.42, 16.3, 17.81], [5.32, 19.2, 20.4], [2.61, 16.09, 21.14], [2.72, 19.3, 20.27], [3.13, 20.18, 34.2], [2.34, 16.56, 34.2], [1.37, 21.69, 33.38], [4.09, 18.07, 33.38], [1.4, 18.63, 33.2], [4.06, 0.51, 33.2], [5.11, 20.16, 32.45], [0.36, 16.53, 32.46], [3.07, 18.35, 31.26], [2.4, 0.23, 31.26], [1.37, 19.87, 30.38], [4.1, 16.23, 30.37], [1.36, 16.82, 30.19], [4.1, 20.44, 30.18], [5.07, 18.31, 29.31], [0.39, 0.19, 29.32], [3.11, 16.45, 28.18], [2.37, 20.11, 28.18], [1.4, 17.97, 27.39], [4.06, 21.58, 27.28], [1.36, 0.43, 27.13], [4.1, 18.56, 27.11], [5.14, 16.42, 26.32], [0.34, 20.07, 26.24], [3.17, 0.16, 24.95], [2.36, 18.32, 25.07], [1.37, 1.62, 24.3], [4.14, 19.78, 24.27], [1.4, 20.4, 24.14], [4.12, 16.85, 24.23], [5.15, 0.13, 23.12], [0.48, 18.19, 23.3], [3.13, 12.93, 34.2], [2.34, 9.31, 34.2], [1.37, 14.44, 33.38], [4.09, 10.82, 33.38], [1.4, 11.38, 33.2], [4.06, 15.01, 33.2], [5.11, 12.91, 32.45], [0.36, 9.28, 32.46], [3.07, 11.1, 31.26], [2.4, 14.73, 31.26], [1.37, 12.62, 30.38], [4.1, 8.98, 30.37], [1.36, 9.57, 30.19], [4.1, 13.19, 30.18], [5.07, 11.06, 29.31], [0.39, 14.69, 29.32], [3.09, 9.23, 28.17], [2.36, 12.83, 28.17], [1.4, 10.71, 27.3], [4.08, 14.31, 27.33], [1.38, 14.92, 27.16], [4.11, 11.31, 27.12], [5.13, 9.2, 26.24], [0.34, 12.81, 26.21], [3.16, 14.63, 25.01], [2.29, 11.04, 24.95], [1.39, 16.13, 24.45], [4.1, 12.5, 24.3], [1.36, 13.18, 24.1], [4.07, 9.53, 24.14], [5.1, 14.75, 23.26], [0.31, 11.01, 23.13], [3.13, 5.68, 34.2], [2.34, 2.06, 34.2], [1.37, 7.19, 33.38], [4.09, 3.57, 33.38], [1.4, 4.13, 33.2], [4.06, 7.76, 33.2], [5.11, 5.66, 32.45], [0.36, 2.03, 32.46], [3.07, 3.85, 31.26], [2.4, 7.48, 31.26], [1.37, 5.37, 30.38], [4.1, 1.73, 30.37], [1.36, 2.32, 30.19], [4.1, 5.94, 30.18], [5.07, 3.81, 29.31], [0.39, 7.44, 29.32], [3.1, 1.95, 28.16], [2.35, 5.58, 28.18], [1.38, 3.43, 27.34], [4.07, 7.09, 27.39], [1.36, 7.69, 27.11], [4.08, 4.04, 27.15], [5.12, 1.94, 26.21], [0.33, 5.55, 26.32], [3.1, 7.44, 25.07], [2.3, 3.76, 25.02], [1.32, 8.9, 24.28], [4.08, 5.25, 24.45], [1.35, 5.97, 24.24], [4.1, 2.31, 24.1], [4.99, 7.31, 23.3], [0.36, 3.87, 23.26]], "largest_force_eV_per_A": 0.025}, "notes_on_the_results": {"warnings": ["Ba₃SnO has few states at its Fermi level, which its faces, strain or doping can therefore move, and it's calculated without spin–orbit coupling."]}, "run_times": ["structure search with the learned potential PET-MAD and D3 (156 atoms): 349 s on 16 vCPUs (AMD EPYC).", "r²SCAN+rVV10 relaxation of a slab in our DFT code, 3 runs (60 to 156 atoms): 368 to 4,318 s each on 16 vCPUs (AMD EPYC, Intel Xeon).", "r²SCAN+rVV10 single point of a slab in our DFT code (156 atoms): 1,039 s on 60 vCPUs (AMD EPYC).", "r²SCAN+rVV10 single point of a slab in our DFT code, 2 runs (60 atoms): 377 to 399 s each on 16 vCPUs (AMD EPYC).", "r²SCAN+rVV10 relaxation of a slab in our DFT code, 2 runs (96 to 156 atoms): 212 to 1,135 s each on 16 vCPUs (AMD EPYC).", "r²SCAN+rVV10 single point of a slab in our DFT code (96 atoms): 149 s on 16 vCPUs (AMD EPYC).", "r²SCAN+rVV10 single point of a slab in our DFT code (156 atoms): 513 s on 60 vCPUs (Intel Xeon)."]}